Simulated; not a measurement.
{"formula": "Au3Sn2Sb", "space_group": "C2/c", "property": "Mössbauer parameters", "of": {"nucleus": "197Au"}, "method": {"name": "r²SCAN", "program": "dft", "known_error": "Those of linear gold(I) were 11 to 38% too small, and those of square-planar gold(III) up to 1.9 mm/s off, most of all where the measured one is near zero."}, "notes": ["Spin–orbit coupling is left out, which can move the gradients at and beside Au, Sn and Sb. In our tests it moved some heavy elements' by next to nothing, and Bi's in Bi₂Se₃ by over half.", "Where the asymmetry is near 1, the signs and Vzz's axis say little.", "The line was fitted to shifts from −1.47 to +2.45 mm/s, so one outside that range may be further off."], "structure": {"cell": {"a": 11.076, "b": 8.614, "c": 6.877, "beta": 112.34}, "sites": [["Au", "4e", 0, 0.1662, 0.25], ["Au", "8f", 0.1691, 0.3363, 0.0829], ["Sn", "8f", 0.1643, 0.0107, 0.0839], ["Sb", "4e", 0, 0.4856, 0.25]], "relaxed_in": "r²SCAN", "starting_structure": "a calculated one from the Alexandria database"}, "values": {"sites": {"Au1": {"isomer_shift_mm_per_s": null, "quadrupole_splitting_mm_per_s": 1.24, "Vzz_1e21_V_per_m2": 10.6, "asymmetry": 0.83, "Vzz_axis": "at 90° to its shortest bond (to Sb)"}, "Au2": {"isomer_shift_mm_per_s": null, "quadrupole_splitting_mm_per_s": 0.89, "Vzz_1e21_V_per_m2": 7.76, "asymmetry": 0.69, "Vzz_axis": "at 27° to its shortest bond (to Sn)"}}}, "ground_state": {"method": "r²SCAN", "program": "dft", "energy_above_hull_meV_per_atom": 50, "magnetic_order": "none"}, "notes_on_the_results": {"notes": ["The parameters are for atoms at rest. Velocities are for the γ ray of 77.3 keV. The splitting has the sign of eQVzz, for the ground level's tabulated quadrupole moment Q of +547 mb (Stone, IAEA, INDC(NDS)-0833, 2021). A site's number counts its element's sites in the structure's order.", "At Au1 the isomer shift comes out as +2.69 mm/s.", "At Au2 the isomer shift comes out as +2.33 mm/s.", "By Löwdin's projections in the DFT code, Au1's d orbitals hold 9.64 electrons, and dxy + dx²−y² − (dxz + dyz)/2 − dz² is −0.05, with z along the axis of Vzz; Au2's d orbitals hold 9.64 electrons, and dxy + dx²−y² − (dxz + dyz)/2 − dz² is −0.05, with z along the axis of Vzz. These counts move charge from anions to cations, so they compare only between sites with like neighbours, and to about 0.03 electron. A positive imbalance makes Vzz more positive, but uneven p orbitals, which aren't counted, often outweigh it.", "The isomer shift is against a source in Pt, from the density at the nucleus by a straight line that is fitted to the measured shifts of 12 sites. It misses those by nearly a fifth of their range, so the shift isn't given as a value."]}, "run_times": {"this_property": ["r²SCAN single point with electric field gradients (12 atoms, 600 k-points): 66 s on 16 vCPUs (Intel Xeon).", "r²SCAN single point with electric field gradients on a coarser k-mesh as a check (12 atoms, 288 k-points): 1.9 min on 4 vCPUs (Intel Xeon).", "r²SCAN single point (12 atoms, 288 k-points): 12 s on 16 vCPUs (AMD EPYC).", "Together these used 28 vCPU-minutes."]}}